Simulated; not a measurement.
{"formula": "Sc3SnO", "space_group": "P4/mbm", "property": "Mössbauer parameters", "of": {"nucleus": "119Sn"}, "method": {"name": "r²SCAN", "program": "dft", "known_error": "In our tests its isomer shifts missed 27 measured ones by 0.12 mm/s on average, and its splittings were typically a quarter off, and too large for tin(II)."}, "notes": ["The parameters are for atoms at rest. Velocities are for the γ ray of 23.87 keV. The splitting has the sign of eQVzz, for the excited level's tabulated quadrupole moment Q of −132 mb (Stone, IAEA, INDC(NDS)-0833, 2021).", "The isomer shift is against CaSnO₃ or SnO₂, from the density at the nucleus by a straight line that is fitted to the measured shifts of 27 sites. How well it ranks similar crystals hasn't been tested.", "Spin–orbit coupling is left out, which can move the gradients at and beside Sn. In our tests it moved some heavy elements' by next to nothing, and Bi's in Bi₂Se₃ by over half."], "values": {"sites": {"Sn": {"isomer_shift_mm_per_s": 1.6, "quadrupole_splitting_mm_per_s": -0.83, "Vzz_1e21_V_per_m2": 9.35, "asymmetry": 0.68, "Vzz_axis": "at right angles to c"}}}, "structure": {"cell": {"a": 6.143, "c": 4.681}, "sites": [["Sc", "2a", 0, 0, 0], ["Sc", "4h", 0.2037, 0.7037, 0.5], ["Sn", "2d", 0, 0.5, 0], ["O", "2b", 0, 0, 0.5]], "relaxed_in": "r²SCAN", "starting_structure": "a calculated one from the Alexandria database"}, "ground_state": {"method": "r²SCAN", "program": "dft", "energy_above_hull_meV_per_atom": 61, "magnetic_order": "none"}, "notes_on_the_results": {"notes": ["By Löwdin's projections, Sn's valence shell holds 1.37 s and 3.50 p electrons, of which the p orbital along the axis of Vzz holds 1.12 electrons, and the two across it 1.19 each on average. These counts move charge from anions to cations, so they compare only between sites with like neighbours, and to about 0.03 electron. In our tests an imbalance of under 0.2 electron followed the gradient poorly. In a few test crystals an s electron was worth about +3.6 mm/s of shift, and a p electron −0.4."]}, "run_times": {"this_property": ["r²SCAN single point with electric field gradients, 2 runs (10 atoms): 7 s (1,134 k-points) and 10 s (2,200 k-points) on 16 vCPUs (AMD EPYC).", "r²SCAN single point (10 atoms, 504 k-points): 13 s on 4 vCPUs (AMD EPYC).", "Together these used 5.4 vCPU-minutes."]}}